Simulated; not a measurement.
{"defect": "interstitial Si", "place": "4.4 Å into the amorphous Si₄O₅N₂ from interface 1, Si(001) under Si₄O₅N₂", "stack": "Si₄O₅N₂ on Si(001)", "series": ["interstitial Si in a stack of Si₄O₅N₂ on Si(001), by its depth at interface 1, Si(001) under Si₄O₅N₂"], "model": "The clean cell has 236 atoms and is 11.5 × 11.5 Å in the plane. It repeats 18 Å of Si and 11 Å of amorphous Si₄O₅N₂, with no vacuum. In the plane the Si has r²SCAN's lattice constant (a = 5.444 Å). The film is one small, fully bonded network of about 2.4 g/cm³, which stands in for the glass. The channel's atoms with one, two and three bonds to O or N number 4, 4 and 1 at interface 1, and 4, 5 and 3 at interface 2. The cell is one of 48 networks that were annealed by switching bonds under a model of springs, with six H atoms on chosen sorts of site. The learned potential PET-MAD relaxed the lowest, and r²SCAN chose among eight for a low energy, a clean gap, a small field in the channel and a usual density. The cell was aged until 47 anneals and pushes with PET-MAD proposed nothing that r²SCAN put 0.01 eV lower. r²SCAN then relaxed its atoms and its period. A real interface has many local structures, and this is only one.", "method": "Plane-wave PAW DFT in our DFT code, with waves that fade out about a cutoff of 510 eV and end at 561, the one k-point (¼, ¼, ¼) and 0.01 eV of Gaussian smearing. The meta-GGA r²SCAN and the screened hybrid HSE06 each relaxed all the atoms, at a fixed lattice. The learned potential PET-MAD, which knows no charge, relaxed 126 starts near this site and proposed 32 forms. Rough neutral single points, and then the relaxed states' orbitals, suggested which charges could be stable with the Fermi level between about -1.6 and 2.7 eV on HSE06's scale below. No charge past ±4 was tried, nor past ±2 in a cell that differs from the clean one only by an O atom or an added H. r²SCAN relaxed the likeliest forms, and some that were built by rule, with the charge +2, +1, 0, −1 or −2. In each charge that it held, it also relaxed any new form among the lowest two that another learned potential found from those forms and 32 or more distortions. That search had two rounds, whose starts and forms are counted together, repeats included. The second had more and other distortions, and handed up to twice as many forms to r²SCAN. HSE06 relaxed the lowest of them and further starts, with the charge +2, +1 or 0. Each charge's lowest state was then solved again, in every functional, with a free spin and a search for lower electronic states. A charge counts only if it stays at the defect. Its periodic images are removed by this study's own solution of Komsa and Pasquarello's model, with a Gaussian charge and a fitted dipole between layers of calculated permittivity, lined up at the far atoms. As a check, HSE06 relaxed each state again in a cell of twice the area, without that search. A layer's band edges are calculated apart, in the same functional on a k-mesh, and lined up by the potential at its inner atoms. They are the bulk material's, and lack a thin layer's confinement, though a monolayer's are those of the lone sheet. A crystal's have r²SCAN's shift from spin–orbit coupling, which nothing else has, and a glass's lie in the tails of its bands. No energy has vibrations or temperature.", "known_errors": "Against 10 measured levels of dangling bonds at Si and SiC under SiO₂, HSE06 was 0.58 eV off on average (28% of the gap). That failed our check, as it did no better between like cases than predicting no change. On Si its +1/0 levels were on average 0.31 eV too low (28%), and its 0/−1 levels 0.13 eV too high (12%). On SiC those of a C adatom over a second-layer C, which may not be the measured centre, were 2.01 eV too high (62%). Against 46 measured levels of main-group defects in bulk crystals, placed in the middle of such stacks' channels, HSE06 gave a value for 43, and was 0.13 eV off on average (7% of the gap). That missed our marks, but beat predicting no change between like cases. Against 24 measured levels of transition metals placed likewise, HSE06 was 0.18 eV off on average (13% of the gap). That passed our check. Against 9 measured levels in insulators, which are less surely assigned, HSE06 gave a value for 7, and was 0.54 eV off on average (8% of the insulator's calculated gap), mostly too low. That missed our marks, but beat predicting no change between like cases. Against 36 measured valence offsets at insulators, HSE06 was 0.73 eV off on average (36% of their size), mostly too low. That missed our marks, but beat predicting no change between like cases. HSE06's isotropic hyperfine couplings were a median of 22% from 9 measured ones. That missed our marks, but beat predicting no change between like cases. A 4×4 k-mesh moved r²SCAN's formation energies of seven defects by up to 0.03 eV (about 1%) in a stack on Si that is 12 Å wide, and a Si vacancy's by 0.18 eV (about 5%) in one of 11 Å. The search for forms had one round unless the method says two, and it can miss a lower one, above all in a glass. After one round, a harder search put some charge over 0.1 eV lower in r²SCAN in 18 of 70 random defects, by 0.55 eV on average (19% of those formation energies) and up to 1.3. After two, a third round did so in 8 of 50 others, by 0.47 eV on average (23% of those formation energies) and up to 1.0. A state with fewer than two unpaired electrons had our DFT code's light search for lower electronic states, and its standard one lowered none of 180 such states. In 139 defects, VASP's r²SCAN levels on the same structures differed by 0.02 eV on average (0.8% of the first layer's HSE06 gap).", "notes": ["In charge +1 the atoms ended in different forms in HSE06 and r²SCAN, so part of their difference is one of structure.", "In HSE06's charge 0 one of the stack's own H atoms has left its bond (N143–H144), which makes another defect. Its energy and levels include that reaction.", "In HSE06's charge 0 the added atom has pushed one of the stack's own over 2 Å away. The place given is the added atom's, and the trap may lie several Å from it.", "The defect may have further levels in its own layer's wider gap, since a charge whose orbital lies in the bands of Si can't be kept on it here.", "At a level outside the gap of Si, one of the two charges would in time give its carrier to those bands. It stays at the defect here, since this thin cell's gap is wider or its own atoms hold it."], "conventions": "Edges, levels and orbitals count from each functional's own valence edge of Si, where that layer comes nearest to the defect. A formation energy has the Fermi level there, and exchanges atoms with Si. A solid element has its r²SCAN structure, a dense k-mesh, and no spin unless it's Cr, Mn, Fe, Co or Ni. Atoms keep their numbers in the clean stack. The near atoms' places count from the defect's centre, with z across the layers. Each is at its periodic image nearest that, so a bond may cross the cell's edge. An IAO charge is an atom's charge in our DFT code's intrinsic atomic orbitals. A distortion includes any shift of whole layers against each other, which so small a cell can exaggerate.", "band_edges_eV": {"HSE06": {"Si": {"valence": 0.0, "conduction": 1.13}, "amorphous Si₄O₅N₂": {"valence": -2.36, "conduction": 3.65}}, "HISS": {"Si": {"valence": 0.0, "conduction": 1.41}, "amorphous Si₄O₅N₂": {"valence": -2.69, "conduction": 4.18}}, "TASK": {"Si": {"valence": 0.0, "conduction": 1.0}, "amorphous Si₄O₅N₂": {"valence": -2.25, "conduction": 4.37}}, "r²SCAN": {"Si": {"valence": 0.0, "conduction": 0.76}, "amorphous Si₄O₅N₂": {"valence": -1.96, "conduction": 3.08}}, "G₀W₀ from HSE06, in the bulk crystal, on HSE06's scale, with no like correction to the defect's levels": {"known_error": "G₀W₀'s edges aren't shown to be better than the hybrids'. It has no vertex terms or vibrations, its gap of Si is 1.41 eV, or 26% over the 1.12 measured at room temperature, and a start from r²SCAN made seven crystals' gaps 6 to 15% narrower.", "Si": {"valence": -0.55, "conduction": 0.86}}}, "lowest held charges as the Fermi level rises through the gap of Si": {"HSE06": ["0"], "HISS": ["0"], "TASK": ["0"], "r²SCAN": ["0"]}, "charge_transition_levels": [{"charges": "+2/+1", "eV": {"HSE06": -0.45, "HISS": -0.58, "TASK": -0.56, "r²SCAN": -0.66}, "against Si": {"under the valence edge": ["HSE06", "HISS", "TASK", "r²SCAN"]}, "in_HSE06": {"both_charges_can_be_the_lowest": false, "mass_weighted_distortion_angstrom_root_u": 17.1, "note": "The two charges differ in their bonds, so the distortion and any relaxation energy include that rebonding, which may have a barrier.", "from the edges of Si, eV": {"over_valence": -0.45, "under_conduction": 1.58}, "from the edges of amorphous Si₄O₅N₂, eV": {"over_valence": 1.91, "under_conduction": 4.1}, "at the fixed atoms of charge +2": {"vertical_level_eV": 1.27, "relaxation_energy_eV": 1.72}, "eV in a cell of twice the area": -0.51}}, {"charges": "+2/0", "eV": {"HSE06": -1.09, "HISS": -1.04, "TASK": -1.75, "r²SCAN": -1.41}, "against Si": {"under the valence edge": ["HSE06", "HISS", "TASK", "r²SCAN"]}, "in_HSE06": {"both_charges_can_be_the_lowest": true, "mass_weighted_distortion_angstrom_root_u": 24.0, "note": "The two charges differ in their bonds, so the distortion and any relaxation energy include that rebonding, which may have a barrier.", "from the edges of Si, eV": {"over_valence": -1.09, "under_conduction": 2.22}, "from the edges of amorphous Si₄O₅N₂, eV": {"over_valence": 1.27, "under_conduction": 4.74}, "eV in a cell of twice the area": -1.17}}, {"charges": "+1/0", "eV": {"HSE06": -1.73, "HISS": -1.5, "TASK": -2.94, "r²SCAN": -2.15}, "against Si": {"under the valence edge": ["HSE06", "HISS", "TASK", "r²SCAN"]}, "in_HSE06": {"both_charges_can_be_the_lowest": false, "mass_weighted_distortion_angstrom_root_u": 22.8, "note": "The two charges differ in their bonds, so the distortion and any relaxation energy include that rebonding, which may have a barrier.", "from the edges of Si, eV": {"over_valence": -1.73, "under_conduction": 2.86}, "from the edges of amorphous Si₄O₅N₂, eV": {"over_valence": 0.63, "under_conduction": 5.38}, "at the fixed atoms of charge +1": {"vertical_level_eV": 1.39, "relaxation_energy_eV": 3.12}, "eV in a cell of twice the area": -1.84}}], "U = E(q+1) + E(q−1) − 2E(q), in eV, by q": {"+1": {"HSE06": -1.28, "HISS": -0.92, "TASK": -2.37, "r²SCAN": -1.49}}, "charge_states": [{"charge": "+2", "formation_energy_eV": {"HSE06": 3.49, "HISS": 3.4, "r²SCAN": 3.99}, "in_HSE06": {"net_spin_moment_mu_B": 0, "atoms": [{"atom": "Si237", "bonds_angstrom": {"O212": 1.874, "N129": 2.002}, "bond_angles_degrees": [78.4], "iao_charge": 0.78}], "new_bonds_angstrom": {"N129–Si237": 2.0, "O212–Si237": 1.87}, "largest_move_of_a_host_atom_angstrom": {"within 5 Å": 0.3, "beyond": 0.1}, "localised_orbitals": [{"eV": 0.91, "spin": "both", "filling": 0.0, "share_on_the_near_atoms": 0.81, "largest_shares": {"Si237": 0.35, "H148": 0.14, "Si147": 0.07}}], "included_correction_for_periodic_images_eV": 0.51, "near_atoms_angstrom": {"O206": [-0.39, 0.76, -1.69], "Si176": [-1.37, -0.62, -1.54], "H144": [-0.58, -1.56, 1.39], "N143": [-0.96, -0.81, 1.95], "O191": [-0.48, -2.03, -1.39], "N135": [-2.6, -0.41, -0.33], "Si173": [-2.4, -0.11, 1.36], "O194": [1.4, 1.79, 1.98], "Si169": [0.08, 1.96, -2.71], "O204": [-2.55, 1.49, 1.68], "Si159": [-0.48, -0.75, 3.62], "O231": [-2.21, -0.85, -2.9], "Si166": [0.39, 2.19, 3.2], "Si170": [2.89, 1.22, 2.33], "O208": [-0.02, 0.78, 3.86], "Si237": [0.74, 3.92, -0.5], "O212": [-0.97, 4.14, 0.24], "N129": [-0.43, 3.69, -2.11], "O224": [-0.44, 1.58, -4.15]}}, "change of HSE06's formation energy in a cell of twice the area, eV": 0.04, "higher_forms_without_the_electronic_search": {"r²SCAN": [{"eV_higher": 0.27, "net_spin_moment_mu_B": 0, "new_bonds_angstrom": {"N143–Si237": 1.99, "O194–Si237": 1.87}}, {"eV_higher": 0.3, "net_spin_moment_mu_B": 0, "new_bonds_angstrom": {"N138–Si237": 1.98, "O204–Si237": 1.87, "O212–Si237": 1.85}}, {"eV_higher": 0.77, "net_spin_moment_mu_B": 0, "new_bonds_angstrom": {"N138–Si237": 2.16, "O194–Si237": 1.81}}]}}, {"charge": "+1", "formation_energy_eV": {"HSE06": 3.04, "HISS": 2.82, "r²SCAN": 3.32}, "in_HSE06": {"net_spin_moment_mu_B": 1, "atoms": [{"atom": "Si237", "bonds_angstrom": {"O212": 1.644, "O204": 1.857, "Si171": 2.279}, "bond_angles_degrees": [87.3, 114.2, 119.3], "iao_charge": 0.81}, {"atom": "Si171", "bonds_angstrom": {"O203": 1.59, "O185": 1.608, "N129": 1.71, "Si237": 2.279}, "bond_angles_degrees": [99.6, 107.9, 109.7, 109.9, 114.6, 115.0], "iao_charge": 1.38, "iao_charge_in_the_clean_stack": 1.75}, {"atom": "O212", "bonds_angstrom": {"Si155": 1.629, "Si237": 1.644}, "bond_angles_degrees": [122.6], "iao_charge": -0.89, "iao_charge_in_the_clean_stack": -0.91}], "new_bonds_angstrom": {"Si171–Si237": 2.28, "O204–Si237": 1.86, "O212–Si237": 1.64}, "broken_bonds_angstrom": {"Si171–O212": 2.75}, "largest_move_of_a_host_atom_angstrom": {"within 5 Å": 0.9, "beyond": 0.37}, "hirshfeld_spins": {"Si237": 0.58, "Si171": 0.12}, "hyperfine_couplings_MHz": [{"atom": "Si237", "isotope": "Si-29", "isotropic": -634.9, "principal_values": [-781.9, -564.7, -558.0]}, {"atom": "Si171", "isotope": "Si-29", "isotropic": -233.2, "principal_values": [-265.6, -217.3, -216.6]}, {"atom": "O204", "isotope": "O-17", "isotropic": -27.3, "principal_values": [-46.3, -18.1, -17.6]}, {"atom": "O212", "isotope": "O-17", "isotropic": -5.9, "principal_values": [-31.8, 6.4, 7.7]}], "localised_orbitals": [{"eV": -1.64, "spin": "up", "filling": 1.0, "share_on_the_near_atoms": 0.42, "largest_shares": {"Si237": 0.22, "Si171": 0.06, "O212": 0.04}}, {"eV": 1.04, "spin": "down", "filling": 0.0, "share_on_the_near_atoms": 0.94, "largest_shares": {"Si237": 0.51, "Si171": 0.12}}], "included_correction_for_periodic_images_eV": 0.16, "near_atoms_angstrom": {"H144": [-0.08, -0.79, 1.37], "O206": [-0.42, 0.73, -1.79], "Si176": [-1.39, -0.62, -1.64], "N143": [-0.85, -0.6, 2.01], "N135": [-2.56, -0.3, -0.35], "O191": [-0.59, -2.06, -1.48], "Si173": [-2.27, 0.03, 1.31], "Si237": [-1.24, 2.81, 0.39], "O194": [1.46, 1.88, 2.13], "O204": [-2.31, 1.83, 1.55], "Si169": [0.03, 1.97, -2.82], "Si159": [-0.39, -0.62, 3.71], "O231": [-2.33, -0.82, -2.93], "Si170": [2.97, 1.31, 2.41], "Si166": [0.51, 2.3, 3.4], "O208": [0.1, 0.88, 4.04], "Si171": [-2.1, 3.54, -1.59], "N129": [-0.67, 3.57, -2.53], "O224": [-0.42, 1.4, -4.24], "O203": [-3.19, 2.48, -2.06], "O212": [-1.07, 4.4, 0.81], "Si155": [-0.62, 4.87, 2.3], "O185": [-2.76, 5.01, -1.55]}}, "change of HSE06's formation energy in a cell of twice the area, eV": -0.02, "higher_forms_without_the_electronic_search": {"HSE06": [{"eV_higher": 0.05, "net_spin_moment_mu_B": 1, "new_bonds_angstrom": {"N138–Si237": 2.03, "Si171–Si237": 2.33, "O212–Si237": 1.67}, "broken_bonds_angstrom": {"Si171–O212": 2.74}}], "r²SCAN": [{"eV_higher": 0.2, "net_spin_moment_mu_B": 1, "new_bonds_angstrom": {"N143–Si237": 2.06, "O194–Si237": 2.07}}, {"eV_higher": 0.38, "net_spin_moment_mu_B": 1, "new_bonds_angstrom": {"N138–Si237": 2.04, "O212–Si237": 1.62}, "broken_bonds_angstrom": {"Si155–O212": 3.55}}, {"eV_higher": 0.6, "net_spin_moment_mu_B": 1, "new_bonds_angstrom": {"Si155–Si237": 2.3, "O212–Si237": 1.64}, "broken_bonds_angstrom": {"Si155–O212": 2.98}}, {"eV_higher": 0.63, "net_spin_moment_mu_B": 1, "new_bonds_angstrom": {"N129–Si237": 2.08, "O212–Si237": 1.99}}]}}, {"charge": "0", "formation_energy_eV": {"HSE06": 1.3, "HISS": 1.32, "r²SCAN": 1.17}, "in_HSE06": {"net_spin_moment_mu_B": 0, "atoms": [{"atom": "Si237", "bonds_angstrom": {"H144": 1.472, "O206": 1.696, "N143": 1.874, "Si176": 2.314}, "bond_angles_degrees": [93.3, 100.9, 104.2, 106.9, 122.7, 130.5], "iao_charge": 0.95}, {"atom": "N143", "bonds_angstrom": {"Si173": 1.742, "Si159": 1.814, "Si237": 1.874}, "bond_angles_degrees": [104.9, 115.3, 139.1], "iao_charge": -1.08, "iao_charge_in_the_clean_stack": -1.07}, {"atom": "H144", "bonds_angstrom": {"Si237": 1.472}, "iao_charge": -0.11, "iao_charge_in_the_clean_stack": 0.34}, {"atom": "Si176", "bonds_angstrom": {"O231": 1.646, "O191": 1.648, "N135": 1.735, "Si237": 2.314}, "bond_angles_degrees": [93.4, 98.8, 100.1, 103.3, 129.5, 136.9], "iao_charge": 1.31, "iao_charge_in_the_clean_stack": 1.74}, {"atom": "O206", "bonds_angstrom": {"Si169": 1.645, "Si237": 1.696}, "bond_angles_degrees": [146.9], "iao_charge": -0.91, "iao_charge_in_the_clean_stack": -0.9}], "new_bonds_angstrom": {"N143–Si237": 1.87, "H144–Si237": 1.47, "Si176–Si237": 2.31, "O206–Si237": 1.7}, "broken_bonds_angstrom": {"N143–H144": 2.65, "Si176–O206": 3.12}, "largest_move_of_a_host_atom_angstrom": {"within 5 Å": 2.46, "beyond": 0.34}, "included_correction_for_periodic_images_eV": 0.0, "near_atoms_angstrom": {"Si237": [0.0, 0.0, 0.0], "H144": [1.37, -0.49, 0.22], "O206": [0.13, 1.42, -0.92], "N143": [-0.87, -0.32, 1.63], "Si176": [-1.57, -1.18, -1.23], "Si173": [-2.56, 0.0, 1.3], "N135": [-2.89, -0.62, -0.26], "O194": [1.36, 1.86, 1.97], "O191": [-0.85, -2.66, -1.27], "Si169": [0.22, 2.08, -2.42], "Si159": [-0.47, -0.62, 3.37], "O204": [-2.84, 1.61, 1.52], "O231": [-2.27, -1.06, -2.71], "O224": [-0.3, 1.06, -3.59], "Si170": [2.85, 1.31, 2.33], "Si166": [0.33, 2.27, 3.18], "O208": [0.04, 0.83, 3.88]}}, "change of HSE06's formation energy in a cell of twice the area, eV": -0.12, "higher_forms_without_the_electronic_search": {"r²SCAN": [{"eV_higher": 0.7, "net_spin_moment_mu_B": 0, "new_bonds_angstrom": {"N143–Si237": 1.71, "H144–Si237": 1.49, "Si176–Si237": 2.42}, "broken_bonds_angstrom": {"N143–H144": 2.61}}, {"eV_higher": 0.89, "net_spin_moment_mu_B": 0, "new_bonds_angstrom": {"Si169–Si237": 2.41, "O206–Si237": 1.65}, "broken_bonds_angstrom": {"Si169–O206": 2.92}}, {"eV_higher": 1.71, "net_spin_moment_mu_B": 0, "new_bonds_angstrom": {"Si171–Si237": 2.27, "Si173–Si237": 2.43, "O203–Si237": 1.7, "O204–Si237": 1.68}, "broken_bonds_angstrom": {"Si171–O203": 2.7, "Si173–O204": 3.09}}, {"eV_higher": 1.74, "net_spin_moment_mu_B": 0, "new_bonds_angstrom": {"Si171–Si237": 2.29, "Si173–Si237": 2.52, "O204–Si237": 1.67, "O212–Si237": 1.7}, "broken_bonds_angstrom": {"Si171–O212": 2.7, "Si173–O204": 3.07}}, {"eV_higher": 1.84, "net_spin_moment_mu_B": 0, "new_bonds_angstrom": {"Si118–Si171": 2.39, "N129–Si237": 1.75, "O212–Si237": 1.68}, "broken_bonds_angstrom": {"Si118–N129": 3.1, "Si171–O212": 2.81}}, {"eV_higher": 1.99, "net_spin_moment_mu_B": 0, "new_bonds_angstrom": {"N138–Si237": 2.0, "Si171–Si237": 2.4, "Si173–Si237": 2.38, "O204–Si237": 1.69}, "broken_bonds_angstrom": {"Si173–O204": 3.03}}, {"eV_higher": 2.05, "net_spin_moment_mu_B": 0, "new_bonds_angstrom": {"Si118–Si171": 2.36, "N129–Si237": 1.72, "O212–Si237": 1.67}, "broken_bonds_angstrom": {"Si118–N129": 3.17, "Si171–O212": 2.87}}, {"eV_higher": 2.09, "net_spin_moment_mu_B": 0, "new_bonds_angstrom": {"Si171–Si237": 2.26, "O212–Si237": 1.71}, "broken_bonds_angstrom": {"Si171–O212": 2.74}}, {"eV_higher": 2.56, "net_spin_moment_mu_B": 0, "new_bonds_angstrom": {"N138–Si237": 1.83, "O212–Si237": 1.65}, "broken_bonds_angstrom": {"N138–Si155": 2.4, "Si155–O212": 3.9}}]}}], "charges_tried_and_not_held": {"r²SCAN": {"−1": "an electron lay in the stack's own empty states, wholly or in part", "−2": "an electron lay in the stack's own empty states, wholly or in part"}}, "agreement_of_the_functionals": {"formation_energies_of_one_sign": "3 of 3"}, "run_times": ["r²SCAN relaxation in our DFT code, 33 runs (236 to 237 atoms): 60 to 821 s each on 16 vCPUs (AMD EPYC, AMD EPYC 9755, Intel Xeon, Intel Xeon 6975P-C).", "search of the defect's forms with the learned potential PET-MAD, 2 runs (237 atoms): 660 to 963 s each on 16 vCPUs (AMD EPYC, Intel Xeon).", "r²SCAN single point with a search for lower states in our DFT code, 4 runs (236 to 237 atoms): 93 to 308 s each on 16 vCPUs (AMD EPYC, Intel Xeon).", "r²SCAN rough single points on the proposed forms in our DFT code, 8 runs (237 atoms): 57 to 179 s each on 16 vCPUs (AMD EPYC, AMD EPYC 9755, Intel Xeon 6975P-C).", "relaxations with a learned potential, and not DFT, 6 runs (237 atoms): 9 to 15 s each on one shared H100.", "r²SCAN relaxation in our DFT code, 5 runs (236 to 237 atoms): 11 to 20 s each on one H100.", "r²SCAN single point with a search for lower states in our DFT code (237 atoms): 11 s on one H100.", "HSE06 relaxation in our DFT code (236 atoms): 245 s on 16 vCPUs (AMD EPYC).", "HSE06 single point with a search for lower states in our DFT code (236 atoms): 29 s on one H200.", "HSE06 relaxation in our DFT code, 7 runs (237 to 473 atoms): 16 to 56 s each on one H100.", "HSE06 single point with a search for lower states in our DFT code, 5 runs (237 atoms): 30 to 79 s each on one H100.", "HISS single point with a search for lower states in our DFT code, 3 runs (237 atoms): 44 to 47 s each on one H100.", "HISS single point with a search for lower states in our DFT code (236 atoms): 48 s on one H200.", "TASK single point with a search for lower states in our DFT code, 3 runs (237 atoms): 12 to 15 s each on one H100.", "TASK single point with a search for lower states in our DFT code (236 atoms): 90 s on 16 vCPUs (AMD EPYC).", "HSE06 relaxation in our DFT code (472 atoms): 36 s on one H200."]}